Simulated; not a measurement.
{"formula": "Pb6MoO6(BO3)2", "space_group": "Cmcm", "property": "effective masses", "method": {"name": "r²SCAN+rVV10 without spin–orbit coupling or phonons, as the bare bands' conductivity masses, averaged over each edge's carriers at 300 K", "program": "The DFT code and BoltzTraP2 26.3.1", "known_error": "In our tests against HSE06 with spin–orbit coupling, r²SCAN's mean masses were 8% off for the electrons of 12 semiconductors and 13% off for the holes of nine, which were mostly too light."}, "notes": ["A carrier's mass is the harmonic mean over directions.", "The distance to the next band is the least at one k-point, among the states within 0.1 eV of the edge.", "Spin–orbit coupling on its heavy atoms can change the masses markedly.", "Coordinates of k are in the reciprocal axes of the conventional cell.", "The remaining notes are on the crystal's structure and ground state.", "The gap in r²SCAN+rVV10 is typically 20 to 30% too narrow, by our tests."], "values": {"electron_mass_mₑ": 0.86, "electron_masses_by_direction_mₑ": {"along c": 0.65, "along b": 0.98, "along a": 1.1}, "electron_density_of_states_mass_mₑ": 0.83, "effective_density_of_conduction_states_at_300_K_per_cm3": 1.9e+19, "conduction_bottom_at": "zone-boundary point k = (1, 0, 0)", "distance_to_the_next_conduction_band_eV": 0.27, "hole_mass_mₑ": 1.0, "hole_masses_by_direction_mₑ": {"along a": 0.59, "along c": 1.1, "along b": 2.6}, "hole_density_of_states_mass_mₑ": 1.2, "effective_density_of_valence_states_at_300_K_per_cm3": 3.1e+19, "valence_top_at": "zone-boundary point k = (1, 0, 0)", "distance_to_the_next_valence_band_eV": 0.4}, "structure": {"cell": {"a": 18.364, "b": 6.279, "c": 11.717}, "sites": [["Pb", "8g", 0.2074, 0.2017, 0.25], ["Pb", "16h", 0.1042, 0.2621, 0.5918], ["Mo", "4c", 0, 0.2295, 0.25], ["B", "8e", 0.2466, 0, 0], ["O", "8e", 0.1709, 0, 0], ["O", "8f", 0, 0.0684, 0.1264], ["O", "8g", 0.0774, 0.4008, 0.25], ["O", "8g", 0.1465, 0.8728, 0.25], ["O", "16h", 0.2164, 0.4428, 0.5971]], "relaxed_in": "r²SCAN+rVV10", "starting_structure": "a calculated one from the Materials Project"}, "ground_state": {"method": "r²SCAN+rVV10", "program": "dft", "energy_above_hull_meV_per_atom": 0, "magnetic_order": "none"}, "run_times": {"this_property": ["r²SCAN+rVV10 single point with band energies, 6 runs (42 atoms, 16 k-points): from 10 s (bands at 14 k-points) to 2.3 min (bands at 181 k-points) on 16 vCPUs, summing to 6.2 min.", "BoltzTraP2, band interpolation and Boltzmann transport (42 atoms, 4 bands, 329 irreducible k-points): 10 s on 4 vCPUs (AMD EPYC).", "Together these used 99 vCPU-minutes."]}}